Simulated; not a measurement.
{"formula": "BaCaFe4O8", "space_group": "P-31m", "property": "band gap", "method": {"name": "HSE06, without phonons or spin–orbit coupling", "program": "dft", "known_error": "In our tests on 44 magnetic insulators of 3d metals, HSE06 missed the measured gap, mostly an edge of absorption, by 0.7 eV on average, and was usually too wide."}, "notes": ["Excitations within a partly filled d shell can absorb light far below this gap.", "The remaining notes are on the crystal's structure and ground state.", "r²SCAN+U can choose the wrong magnetic order, or give one to a crystal that really has none."], "values": {"band_gap_eV": 4.74, "gap_type": "direct", "valence_top_at": "M", "conduction_bottom_at": "M", "least_direct_gap_eV": 4.74, "sizes_of_the_largest_moments_within_atomic_spheres_μB": {"Fe": 3.71}}, "structure": {"cell": {"a": 5.421, "c": 7.695}, "sites": [["Ba", "1a", 0, 0, 0], ["Ca", "1b", 0, 0, 0.5], ["Fe", "4h", "1/3", "2/3", 0.2403], ["O", "2c", "1/3", "2/3", 0], ["O", "6k", 0.3319, 0, 0.3031]], "relaxed_in": "r²SCAN+U (U = 2.5 eV on Fe)", "starting_structure": "a measured one from the Crystallography Open Database"}, "ground_state": {"method": "r²SCAN+U", "program": "dft", "energy_above_hull_meV_per_atom": 0, "band_gap_eV": 3.65, "magnetic_order": "antiferromagnetic"}, "notes_on_the_results": {"notes": ["The conduction bands are as low at L, to within 0.01 eV."]}, "run_times": {"this_property": ["HSE06 single point (14 atoms, 24 k-points, spin-polarised): 37 s on 16 vCPUs (AMD EPYC)."]}}